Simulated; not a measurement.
{"series": "Knocking atoms off fluorinated α-Al₂O₃(0001), with 5.1 terminal F and 5.1 bridging F per nm², along the normal", "what_changes": "the kicked atoms", "about": "These values are gathered from the members' own records, and the series may have further members that aren't given here. A pair of members is compared in the methods that have both. The methods disagree on it if two put it in opposite orders, each by more than any stated margin, and it's otherwise too close to tell if one is within that margin. Signs are counted likewise. A percentage is null where the mean size is within the margin. Agreement between methods doesn't show that they're right.", "quantities": [{"quantity": "the least kick that takes it off, in eV", "methods_and_checks": ["Molecular dynamics in r²SCAN in VASP, on few k-points, with each threshold found to within 3%. Where surfaces are compared, each has one site, chosen for its few bonds to the host, and beside a foreign atom if any is. It needn't be the easiest site. A group's atoms all get the same velocity, and the threshold for a recoil of just one of them could be quite different. A sample was searched again in other functionals. Three thresholds in r²SCAN were checked against electron-beam damage. A threshold's largest part is the energy to free an atom, which was checked by 24 elements' cohesive energies, without zero-point or spin–orbit terms. In r²SCAN those are a mean of 0.36 eV (6%) off, and the differences between elements 0.51 eV (25%), of which 94% have the right sign. The three thresholds meet the marks that were set beforehand, and those differences miss theirs, of 20%. Neither check has a surface of this sort, so it's unchecked."], "members": [{"member": "Al from atom 112, with 6 bonds to F and O", "note": "It probably has to squeeze past another atom. Its own record lists doubts.", "r²SCAN": 24.6}, {"member": "AlF from atom 112, with 7 bonds to Al and O", "note": "AlF₂ leaves. It probably has to squeeze past another atom.", "r²SCAN": 32.6}, {"member": "AlF from atom 140, with 3 bonds to F and O", "r²SCAN": 13.5}, {"member": "AlF₂ from atom 140, with 4 bonds to Al and O", "r²SCAN": 14.5}, {"member": "F from atom 133, with 3 bonds to Al", "r²SCAN": 14.5}, {"member": "F from atom 147, with 1 bond to Al", "r²SCAN": 8.01}, {"member": "O from atom 126, with 3 bonds to Al", "note": "It probably has to squeeze past another atom. Its own record lists doubts.", "r²SCAN": 13.5}]}, {"quantity": "the frozen removal energy, in eV", "methods_and_checks": ["In VASP, on few k-points. The energy to take the kicked atoms far away with every atom frozen, theirs and the slab's, as single points on the r²SCAN structure. The slab and the free atoms are each neutral, and each the lowest that a few starting spins led to. The other methods start from r²SCAN's electronic states, and only rVV10 has long-range dispersion. Nothing relaxes, so it's more than a desorption energy. It can't be measured."], "members": [{"member": "Al from atom 112, with 6 bonds to F and O", "note": "Its own record lists doubts.", "r²SCAN": 16.67, "r²SCAN+rVV10": 16.86, "PBEsol": 16.31, "RPBE": 14.62, "HSE06": 16.86}, {"member": "AlF from atom 112, with 7 bonds to Al and O", "r²SCAN": 14.45, "r²SCAN+rVV10": 14.73, "PBEsol": 13.74, "RPBE": 11.84, "HSE06": 14.34}, {"member": "AlF from atom 140, with 3 bonds to F and O", "r²SCAN": 10.71, "r²SCAN+rVV10": 10.91, "PBEsol": 10.6, "RPBE": 9.42, "HSE06": 10.39}, {"member": "AlF₂ from atom 140, with 4 bonds to Al and O", "r²SCAN": 10.96, "r²SCAN+rVV10": 11.26, "PBEsol": 10.41, "RPBE": 9.08, "HSE06": 10.82}, {"member": "F from atom 133, with 3 bonds to Al", "r²SCAN": 7.9, "r²SCAN+rVV10": 8.0, "PBEsol": 7.97, "RPBE": 7.12, "HSE06": 7.58}, {"member": "F from atom 147, with 1 bond to Al", "r²SCAN": 6.98, "r²SCAN+rVV10": 7.0, "PBEsol": 7.23, "RPBE": 6.73, "HSE06": 6.8}, {"member": "O from atom 126, with 3 bonds to Al", "note": "Its own record lists doubts.", "r²SCAN": 10.07, "r²SCAN+rVV10": 10.16, "PBEsol": 10.09, "RPBE": 9.11, "HSE06": 9.63}], "agreement": {"margin": 0.1, "all methods": {"on_each_member's_sign": {"agree": 7, "disagree": 0}, "on_each_pair's_order": {"agree": 19, "disagree": 1, "too_close_to_tell": 1}}, "r²SCAN+rVV10 against r²SCAN": {"on_each_member's_sign": {"agree": 7, "disagree": 0}, "on_each_pair's_order": {"agree": 21, "disagree": 0}, "mean_difference": 0.169, "mean_absolute_difference_as_percent_of_the_mean_size": 1.5, "mean_absolute_difference_in_changes_between_members_as_percent_of_their_mean_size": 3.1}, "PBEsol against r²SCAN": {"on_each_member's_sign": {"agree": 7, "disagree": 0}, "on_each_pair's_order": {"agree": 20, "disagree": 1}, "mean_difference": -0.199, "mean_absolute_difference_as_percent_of_the_mean_size": 2.7, "mean_absolute_difference_in_changes_between_members_as_percent_of_their_mean_size": 10.5}, "RPBE against r²SCAN": {"on_each_member's_sign": {"agree": 7, "disagree": 0}, "on_each_pair's_order": {"agree": 19, "disagree": 1, "too_close_to_tell": 1}, "mean_difference": -1.4, "mean_absolute_difference_as_percent_of_the_mean_size": 12.6, "mean_absolute_difference_in_changes_between_members_as_percent_of_their_mean_size": 24.5}, "HSE06 against r²SCAN": {"on_each_member's_sign": {"agree": 7, "disagree": 0}, "on_each_pair's_order": {"agree": 21, "disagree": 0}, "mean_difference": -0.189, "mean_absolute_difference_as_percent_of_the_mean_size": 2.2, "mean_absolute_difference_in_changes_between_members_as_percent_of_their_mean_size": 5.8}}}]}